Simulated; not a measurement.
{"formula": "ErNiSb", "space_group": "F-43m", "property": "lattice thermal conductivity", "of": {"temperature_K": 300}, "method": {"name": "the phonons' Boltzmann equation with three-phonon, four-phonon and isotope scattering, and wave-like tunnelling between branches, on forces from r²SCAN", "program": "Our DFT code, phono3py 4.13 and FourPhonon 1.3, with our own scripts for the force constants", "known_error": "In our test of r²SCAN near 300 K on 44 crystals that are bonded in three dimensions, it lay typically 13% above single crystals' measured values and 50% above polycrystals', and one in ten was off by a factor of 2."}, "notes": ["The conductivity is a mean over directions, for the perfect lattice as it is at 0 K, whether or not that survives to this temperature.", "The force constants were fitted to the forces in 78 randomly displaced supercells, with Born charges found by perturbation theory in our DFT code with r²SCAN.", "The strongest bonds set the cubic forces' share, which says little of a loosely held atom.", "The carriers' medians are weighted by the heat that each mode carries, and that of the free path needn't be the product of the other two. These medians follow whichever modes still carry the heat, so more scattering can raise them.", "Branches are counted from the lowest at each wavevector.", "The phonons' mesh has 4,913 wavevectors, and a listed mode's share of the heat is that of all its equivalent wavevectors together. The modes nearest Γ also stand for the longer waves that the mesh misses, so their shares, and those of the lowest frequencies, depend on the mesh.", "Tunnelling between branches is in the conductivity, and is left out of the shares of the heat and of the medians.", "The grains' walls are taken to scatter every phonon.", "The crystal is taken as perfectly ordered, and any mixing of its elements on one kind of site, as in a solid solution, would usually lower the conductivity, and greatly if their masses differ widely.", "The 4f levels of Er, which scatter phonons and hold heat in a real crystal, are left out.", "Wavevectors q are in the reciprocal axes of the conventional cell.", "Our tests of these vibrations against measurement had no crystal with a partly filled 4f shell in the core.", "The values leave out spin–orbit coupling.", "The remaining notes are on the crystal's structure and ground state.", "Er is calculated as trivalent, with its 4f electrons held in the core, so their moment and levels are left out. Its PAW file is pslibrary's, regenerated with an added f projector that was set by agreement with VASP.", "The ground state's values with spin–orbit coupling are our DFT code's without it, plus the changes that VASP finds in r²SCAN, since our DFT code can't add it with our PAW files that hold 4f electrons in the core."], "caution": "The crystal's structure or ground state is in some doubt; see the notes after the results.", "structure": {"cell": {"a": 6.268}, "sites": [["Er", "4a", 0, 0, 0], ["Ni", "4c", 0.25, 0.25, 0.25], ["Sb", "4b", 0.5, 0.5, 0.5]], "relaxed_in": "r²SCAN", "starting_structure": "a measured one from the Crystallography Open Database"}, "values": {"conductivity_W_per_m_K": 10, "isotopically_pure_conductivity_W_per_m_K": 11, "conductivity_in_100_nm_grains_W_per_m_K": 6.8, "frequency_below_which_heat_is_carried_in_100_nm_grains_cm-1": {"50%": 84, "90%": 148}, "percent_of_heat_by_the_lowest_three_branches_in_100_nm_grains": 76, "lattice_thermal_diffusivity_mm2_per_s": 5.3, "isochoric_heat_capacity_MJ_per_m3_K": 1.94, "heat_carriers": {"median_free_path_nm": 36, "median_speed_km_per_s": 2.4, "median_lifetime_ps": 17, "percent_of_heat_capacity_that_carries_half_the_heat": 3.1}, "frequency_below_which_heat_is_carried_cm-1": {"50%": 69, "90%": 146}, "percent_of_heat_by_frequency_cm-1": {"0 to 20": 5, "20 to 40": 16, "40 to 60": 22, "60 to 80": 18, "80 to 100": 10, "100 to 120": 11, "120 to 140": 5, "140 to 160": 14, "over 160": 2}, "percent_of_heat_by_branch": {"1": 21, "2": 24, "3": 36, "4": 9, "5": 6, "6": 2, "7 to 9": 1}, "modes_that_carry_the_most_heat": [{"branch": 3, "at": "q = (1/17, 1/17, 1/17)", "equivalent_wavevectors": 8, "frequency_cm-1": 24, "speed_km_per_s": 4.3, "lifetime_ps": 100, "percent_of_heat": 3.8}, {"branch": 3, "at": "q = (3/17, 1/17, 1/17)", "equivalent_wavevectors": 24, "frequency_cm-1": 47, "speed_km_per_s": 4.4, "lifetime_ps": 43, "percent_of_heat": 3.5}, {"branch": 3, "at": "q = (2/17, 2/17, 0)", "equivalent_wavevectors": 12, "frequency_cm-1": 39, "speed_km_per_s": 4.3, "lifetime_ps": 50, "percent_of_heat": 2.1}, {"branch": 2, "at": "q = (1/17, 1/17, 1/17)", "equivalent_wavevectors": 8, "frequency_cm-1": 15, "speed_km_per_s": 2.8, "lifetime_ps": 110, "percent_of_heat": 1.7}, {"branch": 1, "at": "q = (1/17, 1/17, 1/17)", "equivalent_wavevectors": 8, "frequency_cm-1": 15, "speed_km_per_s": 2.8, "lifetime_ps": 110, "percent_of_heat": 1.7}, {"branch": 2, "at": "q = (5/17, 3/17, 1/17)", "equivalent_wavevectors": 48, "frequency_cm-1": 51, "speed_km_per_s": 2.7, "lifetime_ps": 31, "percent_of_heat": 1.7}, {"branch": 3, "at": "q = (2/17, 2/17, 2/17)", "equivalent_wavevectors": 8, "frequency_cm-1": 47, "speed_km_per_s": 4.2, "lifetime_ps": 70, "percent_of_heat": 1.6}, {"branch": 3, "at": "q = (3/17, 3/17, 1/17)", "equivalent_wavevectors": 24, "frequency_cm-1": 59, "speed_km_per_s": 4.1, "lifetime_ps": 24, "percent_of_heat": 1.5}], "heat_capacity_weighted_anharmonic_linewidth_percent_of_frequency": 0.93, "cubic_forces_at_classical_thermal_displacements_percent_of_harmonic": 14, "four_phonon_percent_of_heat_carrying_phonons_scattering": 7, "tunnelling_percent_of_conductivity": 1}, "measured": ["Measured: thermal conductivity 4 W/(m K) (polycrystal, 295 K, less the electrons' part, laser flash with Dulong-Petit heat capacity)."], "ground_state": {"method": "r²SCAN", "program": "our DFT code", "energy_above_hull_meV_per_atom": 0, "magnetic_order_without_4f_moments": "none"}, "notes_on_the_results": {"notes": ["The conductivity would be 8% higher without four-phonon scattering, and 3% lower in the relaxation-time approximation.", "Our own correction for the longest sound waves, which phono3py's mesh samples poorly, gives 6% of the conductivity.", "By the fitted force constants, the lowest optical mode at Γ is 162 cm⁻¹, with 57% of its kinetic energy on Sb and 43% on Er; and the lowest mode of the waves that double the cell, at X, is 84 cm⁻¹, moving the atoms mostly along the wavevector, with 66% of its kinetic energy on Er and 34% on Sb. A mode can be low because its atoms are heavy, so these shares needn't show which atom is held most loosely.", "A separate calculation of its harmonic spectrum, by frozen waves, found no imaginary mode at its own wavevectors.", "The remaining notes are on the crystal's structure and ground state.", "Without spin–orbit coupling, a narrow gap in r²SCAN of a compound of Sb, Te, Hg or Tl can be too wide as well as too narrow."]}, "run_times": {"this_property": ["Drawing of randomly displaced supercells: 1 s on 4 vCPUs (AMD EPYC).", "Our DFT code, r²SCAN single point, 82 runs: from 11 s (18 atoms, 48 k-points) to 55 s (30 atoms, 80 k-points) on 16 vCPUs (AMD EPYC), summing to 33 min.", "Our DFT code, r²SCAN DFPT permittivity and Born charges with their ground state (3 atoms, 7×7×7 k-mesh, 10×10×10 non-uniform k-mesh for the field's response in a reduced basis): 77 s on 4 vCPUs (AMD EPYC).", "phono3py and FourPhonon, phonon Boltzmann transport with three-phonon scattering and randomly sampled four-phonon processes, after a fit of force constants to given forces (3 atoms, 4,913 three-phonon q-points): 84 s on 16 vCPUs (AMD EPYC).", "Together these used 9.2 vCPU-hours."]}}